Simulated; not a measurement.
{"formula": "Cu2HgSiSe3S", "space_group": "Cm", "property": "point defect", "of": {"defect": "F on Se's site", "site": ["Se", "2a", 0.6435, 0, 0.2122]}, "method": {"name": "HSE06 supercell at one k-point, with the atoms held where r²SCAN left them after a search in PBEsol, and corrected for its size", "program": "VASP 6.6.1, with our DFT code for the band gap and the permittivities, our DFT code for the step to the valence-band top, and pydefect 0.10.1 for the correction", "known_error": "Twenty donors' levels were 0.13 eV from measured ones on average, but the eight deeper than 0.1 eV were 0.3 off and the worst 1.2. Any check of this hybrid's levels against measurement, here or in the notes, used r²SCAN's step from the supercell's highest filled level to the valence-band top. None was repeated with the hybrid's own step, which is used here. That step is calculated in our DFT code, and is taken to be the same in VASP."}, "notes": ["Only the nearest neighbours are listed, so longer bonds may be left out.", "The remaining notes are on the crystal's structure and ground state.", "r²SCAN puts Cu's and Ag's filled d levels too high, so such a compound's gap is typically 0.6 to 1.1 eV too narrow, and can close."], "caution": "Some of these results are doubtful; see the notes after them.", "structure": {"cell": {"a": 8.026, "b": 8.051, "c": 6.669, "beta": 126.51}, "sites": [["Cu", "4b", 0, 0.2351, 0], ["Hg", "2a", 0.501, 0, 0.4883], ["Si", "2a", 1.0006, 0, 0.4774], ["Se", "2a", 0.6435, 0, 0.2122], ["Se", "4b", 0.1289, 0.2204, 0.7511], ["S", "2a", 0.0912, 0, 0.2314]], "relaxed_in": "r²SCAN", "starting_structure": "a calculated one from the Open Quantum Materials Database"}, "values": {"host_band_gap_eV": 1.08, "stable_charges": [1, -1], "further_charges_may_be_stable": true, "transition_levels": [{"charges": "+1/-1", "above_valence_band_eV": 0.98, "below_conduction_band_eV": 0.1}]}, "ground_state": {"method": "r²SCAN", "program": "our DFT code", "energy_above_hull_meV_per_atom": 11, "magnetic_order": "none"}, "notes_on_the_results": {"notes": ["Charges from +1 to −1 were calculated, in a supercell of 48 atoms whose images lie 10.5 Å apart. There, at one mean-value k-point, away from Γ, VASP relaxed 13 defect structures with PBEsol, and then, with r²SCAN, the best at each charge that the defect held. A relaxation stops, often at its first step in the second functional, once it is predicted to gain under 4 meV more in the first or 8 meV in the second, and that gain is counted. One that runs out of steps may have up to 50 meV left. The size correction (after Kumagai and Oba) uses a static permittivity of 11.7 to 16.2 by axis, from our DFT code's perturbation theory with r²SCAN. That functional gives this crystal a direct gap of only 0.37 eV, so the permittivity is a rough one, from a coarse k-mesh that avoids the points of high symmetry. Of two sites it is on the one that is lowest at a charge of +1, by 0.11 eV in PBEsol. Its other charges were started only there, and on another site its levels may differ.", "VASP then ran HSE06 on three of the defect's structures and on the perfect cell, with the atoms held. Those are the states that were stable in r²SCAN or might become so, and the hybrid hasn't tested any other charge. The valence-band top is the perfect cell's highest level, moved by HSE06's own step from its k-point to the true top, and the gap of 1.1 eV is HSE06's by our DFT code. These values leave out spin–orbit coupling, which narrows the ground state's gap by 0.02 eV. The step from the perfect cell's highest filled level to the valence-band top is 0.28 eV, by two HSE06 runs in our DFT code on r²SCAN's structures: the perfect supercell at its one k-point, and the crystal's own cell on a k-mesh. Having only one k-point shifts that level, usually downwards through the exact exchange, and counting the step from it cancels that error.", "As the Fermi level rises through the gap, the defect's charge goes from +1 to −1. (+1/−1) lies 0.98 eV above the valence-band top and 0.10 eV below the conduction-band bottom. It takes more than one electron at once, but there the charge 0 lies 0.09 eV higher by a hydrogen-like estimate, so near that a negative U isn't shown.", "Counting from the valence-band top, the study from r²SCAN's energies, in the same gap, has (+1/−1) at 0.89 eV.", "At a charge of +1, it has 1 Si at 1.61 Å, where Se had 1 Si at 2.30 Å, 2 Cu at 2.44 Å and 1 Hg at 2.68 Å (of which 2 Cu are now 3.46 to 3.54 Å away and 1 Hg is now 3.47 Å away), and lies 0.8 Å off the site. At a charge of −1, it has 1 Si at 1.61 Å and 1 Hg at 2.62 Å, where Se had 1 Si at 2.30 Å, 2 Cu at 2.44 Å and 1 Hg at 2.68 Å (of which 2 Cu are now 3.31 to 3.37 Å away), and lies 1.1 Å off the site, and one Hg atom has moved 1.6 Å towards the defect's site.", "The level (+1/−1) lies so near the conduction-band bottom that the charge −1 may not be stable."]}, "run_times": {"this_property": ["Our DFT code, r²SCAN single point (8 atoms, 60 k-points): 10 s on 4 vCPUs (AMD EPYC).", "Our DFT code, HSE06 single point with band energies (8 atoms, 100 k-points, bands at 3 k-points): 93 s on 16 vCPUs (AMD EPYC).", "Our DFT code, r²SCAN single point with band energies (8 atoms, 5×5×5 k-mesh, bands at 4 k-points): 16 s on 4 vCPUs (AMD EPYC).", "Our DFT code, r²SCAN DFPT permittivity and Born charges with their ground state (8 atoms, 60 k-points): 2.7 min on 16 vCPUs (AMD EPYC).", "Our DFT code, r²SCAN DFPT Γ-point phonons with their ground state (8 atoms, 60 k-points): 16 min on 16 vCPUs (AMD EPYC).", "pydefect, finite-size charge corrections, 14 runs: 2 to 4 s each on 4 vCPUs, summing to 36 s.", "Our DFT code, HSE06 single point of the perfect supercell for the step to the valence-band top (48 atoms, 1 k-point): 46 s on 16 vCPUs (Intel Xeon).", "Our DFT code, HSE06 single point with band edges for the step to the valence-band top (8 atoms, 125 k-points): 32 s on 16 vCPUs (Intel Xeon).", "Its runs, timed or not, include those on the perfect crystal, and the semilocal search for the defect's structures."]}}